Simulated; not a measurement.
{"material": "amorphous SiO₂/largely crystalline HfO₂ with an oxide layer of Po, at 10.9×10¹⁴ cations/cm²", "family": "thinner and thicker dipole layers between amorphous silica and largely crystalline hafnia", "design": {"dopant": "Po", "codopant": null, "share": 50, "cations": 12}, "added_cations_1e14_per_cm2": {"Po": 10.88}, "method": "Learned potentials made this structure. NEP89 quenched the two films, and PET-MAD relaxed them, and then, with every mass set to 25 u, melted the middle of the stack at 5000 K, held it at 3200 K for 4.5 ps, cooled it to 1400 K in 9 ps and then to 100 K, and relaxed it. r²SCAN at 500 eV (PAW, Γ point, dipole correction) then relaxed it for up to 12 steps, towards 0.12 eV/Å. Atoms tagged 0 stayed where the potentials put them, and those tagged 2 moved as one body. The undoped stacks' and crystalline oxides' values were calculated beforehand in the DFT code, with the same PAW files. A threshold shift is the vacuum step of a blank, which is the same stack with a layer of HfO₂, less this stack's. The blank's layer has as many cations as this one. What HSE06 adds to the blank is taken from a blank with eight. No cell was tested for whether bonds still join the silica to the hafnia.", "check_against_measurements": "At this dose the method failed its check. With La, Al and Y, mean shifts from the blank were 0.37 V off, where predicting no shift gives 0.29, though the three came out in the measured order. From the stack with no layer, which wasn't the check's zero, they were 0.20 V off. The measured values were interpolated or scaled from other doses, and the other elements and quantities are unchecked at this one. No measured shift was compared for Po.", "limits": "There is no silicon channel, gate metal or fixed charge, and the layer was put at the interface by hand. The potentials have no explicit long-range electrostatics. PET-MAD's energies favour large dipoles more than r²SCAN's do, so it probably exaggerates differences between layers. The slab's free faces can set its gap. The melt's height is fixed by an assumed volume for each oxide, which the added thickness mostly repeats.", "note": "This is one small glass. Its step scatters from glass to glass by 0.6 to 1.2 V, depending on the layer, so only the mean of many is a prediction. A state's shares are as the DFT code divides it among the atoms, and another division would give other shares.", "zero_of_the_shifts": "The blank only adds HfO₂ to HfO₂, which should shift nothing, yet its vacuum step lies 0.41 ± 0.05 V from that of the stack with no layer, for an unknown cause. So the zero of these shifts is unsure by about that much, and those from the blank were mostly more negative than the measured ones.", "threshold_shift_of_all_cells_V": {"mean": -0.994, "standard_error": 0.062, "cells": 125, "mean_from_the_stack_with_no_layer": -0.578}, "r2SCAN": {"vacuum_step_hafnia_less_silica_eV": 0.397, "slab_gap_eV": 2.109, "highest_filled_state_shares": {"O": 0.95, "Si": 0.0, "Hf": 0.05, "Po": 0.0}, "lowest_empty_state_shares": {"O": 0.47, "Si": 0.03, "Hf": 0.02, "Po": 0.49}, "threshold_shift_V": -2.676, "largest_force_left_eV_per_angstrom": 0.18, "dopants": {"Po": {"effective_coordination_number": 3.66, "oxygen_bond_angstrom": 2.083, "share_of_its_oxygens_on_Si": 0.31, "share_of_its_oxygens_on_Hf": 0.64}}, "Si_O_Si_bridges": 39, "oxygens_on_one_Si": 18, "O_O_bonds": 0}, "structure_from_the_learned_potentials": {"cell_angstrom": [10.5, 10.5, 31.0], "elements": "O O O Si O O Si O O Si Si Si O O Si Si O Si O Si O Si Si Si O O Si O Si O O O Si Si O O Si O O Si O O Si O O O O O O O O O O Si O Si Si O O Si O O O O O O O O Si O O O O Hf Hf O O O O O O O O Hf Hf O O Hf O O O Hf O O O O Hf Hf O O O O Hf O Hf O O O Hf O Hf Hf O O O O O Hf Hf Hf O O O Hf Hf O O Hf O Hf O O O Hf O Hf O O O O Hf O Hf O Po Po O O O Po O Po O O O Po O O Po O O O Po O O O Po O O O Po O O Po Po O O O O Po", "tags": "011011110011110001000010000011011101011110111101000011001110011110001010212112212221211212111111112222111222212212111221122122111222221121122211111111111111111111111111111111111111", "positions_angstrom": [[9.99, 1.163, 5.259], [6.92, 0.867, 10.797], [4.57, 0.533, 14.642], [6.334, 0.602, 7.049], [0.067, 8.63, 9.186], [9.23, 7.026, 10.981], [4.211, 0.531, 16.24], [6.441, 10.008, 12.907], [8.33, 4.993, 7.752], [7.31, 4.896, 9.016], [10.428, 1.532, 9.096], [4.228, 8.504, 9.739], [3.556, 6.941, 15.491], [10.348, 2.678, 10.211], [10.016, 8.405, 7.64], [2.273, 7.023, 6.869], [2.165, 5.665, 5.971], [7.668, 7.365, 10.839], [5.89, 4.426, 8.335], [10.462, 2.546, 6.048], [2.137, 4.033, 8.041], [7.879, 7.685, 5.826], [3.858, 1.419, 13.508], [8.198, 4.75, 6.135], [9.816, 9.944, 7.139], [5.176, 10.099, 6.497], [4.969, 8.501, 6.719], [7.59, 0.715, 6.031], [1.468, 9.914, 13.091], [7.085, 6.372, 9.69], [8.616, 7.689, 7.264], [4.774, 1.416, 12.163], [9.254, 3.375, 11.187], [9.011, 5.224, 17.23], [2.608, 6.528, 8.394], [8.026, 3.978, 10.209], [9.007, 10.452, 5.814], [2.147, 8.525, 13.662], [2.804, 4.958, 10.476], [7.758, 10.436, 9.772], [8.557, 2.461, 12.342], [3.49, 7.952, 6.275], [3.96, 5.739, 11.319], [7.732, 8.915, 10.291], [9.194, 0.572, 9.543], [2.48, 0.69, 13.061], [8.546, 9.016, 5.062], [9.21, 9.791, 16.911], [6.987, 0.029, 8.414], [0.841, 7.789, 6.918], [8.214, 6.169, 5.292], [1.482, 3.083, 5.688], [4.292, 7.174, 10.626], [5.707, 0.189, 11.634], [6.249, 7.796, 5.981], [5.566, 3.624, 6.936], [1.968, 5.219, 9.114], [7.011, 7.353, 12.305], [1.214, 0.571, 9.306], [2.477, 4.132, 6.456], [10.492, 2.224, 7.631], [7.502, 1.065, 17.588], [4.905, 9.676, 10.659], [2.687, 8.98, 9.554], [2.642, 0.228, 16.352], [5.664, 2.043, 7.249], [4.088, 3.887, 6.308], [4.992, 8.235, 8.308], [1.224, 9.563, 9.899], [6.736, 4.058, 5.888], [0.46, 5.541, 9.556], [9.41, 3.754, 5.705], [3.564, 0.39, 23.924], [8.51, 0.212, 21.54], [2.152, 5.647, 24.409], [7.974, 0.858, 14.859], [7.585, 9.173, 22.356], [8.773, 2.148, 25.888], [8.775, 9.144, 25.89], [2.248, 5.42, 22.324], [1.037, 0.397, 24.124], [6.288, 3.898, 24.124], [0.715, 9.148, 25.936], [7.219, 9.608, 16.286], [10.069, 0.396, 25.516], [10.107, 9.363, 21.758], [1.902, 8.46, 19.487], [2.153, 9.147, 24.409], [2.651, 4.068, 16.581], [8.774, 5.648, 25.891], [7.734, 2.026, 22.338], [0.83, 2.91, 20.874], [0.721, 0.091, 18.424], [7.735, 5.747, 22.27], [2.991, 0.556, 20.456], [4.425, 5.665, 21.191], [2.432, 7.081, 21.168], [8.083, 3.87, 21.618], [8.816, 7.391, 23.931], [3.523, 9.144, 25.882], [8.817, 0.392, 23.933], [0.714, 2.148, 25.937], [7.972, 6.81, 14.166], [3.35, 6.043, 12.794], [0.672, 10.323, 16.404], [6.289, 0.399, 24.123], [3.563, 3.894, 23.926], [1.035, 3.897, 24.121], [4.816, 7.397, 25.51], [0.145, 5.298, 17.252], [7.404, 9.148, 24.416], [2.151, 2.148, 24.408], [4.827, 2.252, 21.758], [5.962, 2.147, 25.937], [8.501, 3.64, 17.167], [8.248, 2.276, 19.835], [6.39, 7.873, 15.214], [4.816, 0.396, 25.509], [10.069, 3.896, 25.515], [1.652, 4.396, 18.216], [10.435, 1.15, 20.806], [1.038, 7.396, 24.123], [6.29, 7.398, 24.125], [3.61, 3.896, 21.806], [4.816, 3.896, 25.51], [5.963, 5.646, 25.938], [4.59, 2.05, 16.83], [9.533, 1.278, 18.464], [5.777, 5.609, 14.147], [7.403, 2.148, 24.415], [3.521, 2.145, 25.879], [3.523, 5.648, 25.88], [0.716, 5.646, 25.935], [10.068, 7.396, 25.515], [6.674, 3.211, 14.99], [9.223, 7.512, 21.918], [3.565, 7.392, 23.924], [0.405, 2.912, 18.823], [4.351, 7.928, 20.04], [8.814, 3.895, 23.933], [7.404, 5.648, 24.417], [5.963, 9.149, 25.937], [1.261, 9.974, 20.571], [2.404, 6.123, 19.009], [0.419, 6.23, 11.591], [6.003, 6.222, 19.978], [0.274, 10.334, 14.118], [0.969, 9.59, 11.539], [7.24, 8.374, 17.815], [8.752, 2.808, 15.258], [6.552, 4.171, 20.208], [1.411, 6.968, 14.925], [2.138, 2.45, 22.327], [10.25, 4.399, 12.007], [1.007, 8.276, 16.341], [4.548, 3.865, 15.835], [9.934, 4.179, 21.226], [8.57, 5.9, 15.823], [6.379, 2.006, 19.055], [8.073, 5.023, 13.127], [8.423, 8.866, 14.496], [4.997, 6.041, 18.174], [4.77, 7.436, 13.918], [5.298, 4.867, 11.314], [10.156, 1.65, 16.425], [6.281, 0.405, 20.366], [9.058, 8.165, 18.621], [0.426, 6.921, 21.16], [10.1, 6.917, 13.601], [3.81, 2.972, 14.071], [3.507, 7.674, 18.201], [5.25, 10.001, 16.886], [2.537, 3.727, 20.044], [4.544, 0.256, 21.712], [8.544, 10.363, 13.161], [8.388, 5.961, 18.499], [2.306, 8.939, 22.092], [8.792, 10.132, 19.548], [8.092, 7.69, 20.328], [6.45, 3.941, 12.839]]}, "structure_after_r2SCAN": {"cell_angstrom": [10.5, 10.5, 31.0], "elements": "O O O Si O O Si O O Si Si Si O O Si Si O Si O Si O Si Si Si O O Si O Si O O O Si Si O O Si O O Si O O Si O O O O O O O O O O Si O Si Si O O Si O O O O O O O O Si O O O O Hf Hf O O O O O O O O Hf Hf O O Hf O O O Hf O O O O Hf Hf O O O O Hf O Hf O O O Hf O Hf Hf O O O O O Hf Hf Hf O O O Hf Hf O O Hf O Hf O O O Hf O Hf O O O O Hf O Hf O Po Po O O O Po O Po O O O Po O O Po O O O Po O O O Po O O O Po O O Po Po O O O O Po", "tags": "011011110011110001000010000011011101011110111101000011001110011110001010212112212221211212111111112222111222212212111221122122111222221121122211111111111111111111111111111111111111", "positions_angstrom": [[9.99, 1.163, 5.259], [6.883, 0.853, 10.8], [4.472, 0.427, 14.581], [6.334, 0.602, 7.049], [0.047, 8.628, 9.182], [9.207, 7.001, 10.909], [4.098, 0.394, 16.179], [6.375, 9.952, 12.874], [8.33, 4.993, 7.752], [7.31, 4.896, 9.016], [10.424, 1.549, 9.102], [4.194, 8.472, 9.721], [3.405, 6.813, 15.484], [10.345, 2.71, 10.198], [10.016, 8.405, 7.64], [2.273, 7.023, 6.869], [2.165, 5.665, 5.971], [7.65, 7.367, 10.798], [5.89, 4.426, 8.335], [10.462, 2.546, 6.048], [2.137, 4.033, 8.041], [7.879, 7.685, 5.826], [3.774, 1.346, 13.462], [8.198, 4.75, 6.135], [9.816, 9.944, 7.139], [5.176, 10.099, 6.497], [4.969, 8.501, 6.719], [7.59, 0.715, 6.031], [1.384, 9.843, 13.066], [7.049, 6.375, 9.66], [8.616, 7.689, 7.264], [4.694, 1.348, 12.12], [9.229, 3.364, 11.191], [8.967, 5.052, 17.063], [2.608, 6.528, 8.394], [8.007, 3.974, 10.203], [9.007, 10.452, 5.814], [2.037, 8.456, 13.659], [2.748, 4.929, 10.46], [7.749, 10.45, 9.773], [8.557, 2.41, 12.315], [3.49, 7.952, 6.275], [3.9, 5.704, 11.307], [7.746, 8.93, 10.286], [9.178, 0.603, 9.552], [2.39, 0.622, 13.023], [8.546, 9.016, 5.062], [9.085, 9.715, 16.89], [6.987, 0.029, 8.414], [0.841, 7.789, 6.918], [8.214, 6.169, 5.292], [1.482, 3.083, 5.688], [4.224, 7.154, 10.629], [5.663, 0.148, 11.608], [6.249, 7.796, 5.981], [5.566, 3.624, 6.936], [1.941, 5.22, 9.096], [6.987, 7.361, 12.252], [1.198, 0.574, 9.325], [2.477, 4.132, 6.456], [10.492, 2.224, 7.631], [7.302, 0.896, 17.518], [4.883, 9.641, 10.622], [2.662, 8.974, 9.523], [2.527, 0.102, 16.268], [5.664, 2.043, 7.249], [4.088, 3.887, 6.308], [4.992, 8.235, 8.308], [1.204, 9.555, 9.884], [6.736, 4.058, 5.888], [0.431, 5.554, 9.51], [9.41, 3.754, 5.705], [3.246, 0.104, 23.812], [8.242, -0.042, 21.48], [1.833, 5.361, 24.296], [7.867, 0.775, 14.776], [7.297, 8.898, 22.219], [8.454, 1.862, 25.776], [8.456, 8.858, 25.777], [1.952, 5.126, 22.182], [0.718, 0.111, 24.011], [5.969, 3.612, 24.012], [0.396, 8.862, 25.823], [7.104, 9.517, 16.3], [9.75, 0.11, 25.404], [9.838, 9.113, 21.68], [1.651, 8.224, 19.406], [1.834, 8.861, 24.297], [2.598, 3.856, 16.518], [8.455, 5.362, 25.779], [7.424, 1.752, 22.229], [0.588, 2.688, 20.769], [0.586, -0.06, 18.352], [7.417, 5.485, 22.121], [2.8, 0.245, 20.375], [4.319, 5.281, 21.206], [2.108, 6.844, 21.154], [7.864, 3.596, 21.558], [8.497, 7.105, 23.819], [3.204, 8.859, 25.77], [8.498, 0.106, 23.82], [0.395, 1.862, 25.824], [7.842, 6.74, 14.102], [3.229, 5.994, 12.755], [0.543, 10.195, 16.365], [5.97, 0.113, 24.011], [3.244, 3.608, 23.813], [0.716, 3.611, 24.008], [4.497, 7.111, 25.398], [0.104, 5.033, 16.958], [7.086, 8.862, 24.304], [1.832, 1.862, 24.296], [4.606, 1.993, 21.641], [5.643, 1.861, 25.825], [8.349, 3.508, 16.994], [8.04, 2.012, 19.776], [6.261, 7.786, 15.127], [4.497, 0.11, 25.397], [9.75, 3.61, 25.402], [1.504, 4.119, 18.122], [10.207, 0.926, 20.694], [0.719, 7.11, 24.01], [5.97, 7.112, 24.013], [3.355, 3.602, 21.74], [4.497, 3.611, 25.397], [5.644, 5.361, 25.825], [4.511, 1.902, 16.769], [9.323, 1.035, 18.407], [5.662, 5.516, 14.1], [7.084, 1.862, 24.303], [3.202, 1.859, 25.767], [3.204, 5.362, 25.768], [0.397, 5.36, 25.823], [9.749, 7.11, 25.402], [6.621, 3.109, 14.862], [8.943, 7.276, 21.838], [3.246, 7.107, 23.812], [0.15, 2.745, 18.721], [4.077, 7.602, 20.086], [8.494, 3.609, 23.82], [7.085, 5.362, 24.305], [5.644, 8.863, 25.824], [1.024, 9.751, 20.5], [2.156, 5.859, 18.956], [0.368, 6.215, 11.532], [5.799, 5.919, 19.995], [0.154, 10.268, 14.038], [0.916, 9.519, 11.51], [7.139, 8.137, 17.663], [8.705, 2.685, 15.158], [6.421, 3.904, 20.03], [1.239, 6.854, 14.866], [1.872, 2.145, 22.202], [10.226, 4.406, 11.998], [0.779, 8.13, 16.267], [4.476, 3.718, 15.822], [9.703, 3.939, 21.2], [8.501, 5.794, 15.697], [6.167, 1.753, 19.055], [7.971, 4.984, 13.016], [8.362, 8.76, 14.48], [4.766, 5.766, 18.157], [4.619, 7.331, 13.958], [5.241, 4.847, 11.318], [10.035, 1.526, 16.33], [6.055, 0.139, 20.296], [8.907, 7.926, 18.574], [0.134, 6.702, 21.018], [10.03, 6.872, 13.527], [3.751, 2.892, 14.026], [3.302, 7.391, 18.243], [5.103, 9.844, 16.835], [2.332, 3.442, 19.928], [4.31, 0.007, 21.661], [8.451, 10.232, 13.153], [8.442, 5.759, 18.376], [1.996, 8.695, 22.028], [8.603, 9.886, 19.474], [7.871, 7.406, 20.198], [6.385, 3.86, 12.795]]}, "run_times": ["melt and quench of 2 cells with the learned potential PET-MAD, 64 runs (180 atoms): 2,282 to 5,614 s each on 4 vCPUs (AMD EPYC, Intel Xeon).", "r²SCAN relaxation, 125 runs (180 atoms): 620 to 2,383 s each on 16 vCPUs (AMD EPYC, Intel Xeon).", "HSE06 single point, 4 runs (180 atoms): 995 to 1,113 s each on 16 vCPUs (AMD EPYC)."]}